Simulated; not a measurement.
{"formula": "C2H2AgN7O4", "space_group": "P2_12_12_1", "property": "effective masses", "method": {"name": "r²SCAN+rVV10 without spin–orbit coupling or phonons, as the bare bands' conductivity masses, averaged over each edge's carriers at 300 K", "program": "The DFT code and BoltzTraP2 26.3.1"}, "notes": ["The layers lie in the ab plane.", "A carrier's mass is the harmonic mean over directions.", "The distance to the next band is the least at one k-point, among the states within 0.1 eV of the edge.", "A density-of-states mass gives the effective density of states at 300 K, and can lie under the conductivity mass where a band isn't parabolic.", "Values are capped at 50 mₑ. A heavier mass is only rough, and the interpolation's noise can make it far too light.", "The remaining notes are on the crystal's structure and ground state.", "r²SCAN+rVV10 puts Cu's and Ag's filled d levels too high, so such a compound's gap is typically 0.6 to 1.1 eV too narrow, and can close."], "caution": "Some of these results are doubtful; see the notes after them.", "values": {"electron_mass_mₑ": 7.5, "electron_masses_by_direction_mₑ": {"along a": 5.1, "along c": 6.9, "along b": 17}, "electron_mass_within_layers_mₑ": 7.9, "electron_density_of_states_mass_mₑ": 6.4, "effective_density_of_conduction_states_at_300_K_per_cm3": 4.1e+20, "conduction_bottom_at": "Γ", "distance_to_the_next_conduction_band_eV": 0.0, "hole_mass_mₑ": 6.7, "hole_masses_by_direction_mₑ": {"along a": 2.8, "along b": 12, "along c": "over 50"}, "hole_mass_within_layers_mₑ": 4.5, "hole_density_of_states_mass_mₑ": 7.3, "effective_density_of_valence_states_at_300_K_per_cm3": 5e+20, "valence_top_at": "Γ", "distance_to_the_next_valence_band_eV": 0.0}, "structure": {"cell": {"a": 5.563, "b": 8.473, "c": 14.92}, "sites": [["Ag", "4a", 0.2555, 0.0961, 0.439], ["C", "4a", 0.2423, 0.1413, 0.1599], ["C", "4a", 0.2377, 0.7116, 0.6967], ["O", "4a", 0.0633, 0.4105, 0.6814], ["O", "4a", 0.1677, 0.7768, 0.1754], ["O", "4a", 0.2287, 0.488, 0.8607], ["O", "4a", 0.2325, 0.6365, 0.9806], ["N", "4a", 0.0117, 0.0434, 0.0319], ["N", "4a", 0.0142, 0.3053, 0.0789], ["N", "4a", 0.0439, 0.5356, 0.1561], ["N", "4a", 0.091, 0.1587, 0.0897], ["N", "4a", 0.1204, 0.3821, 0.1449], ["N", "4a", 0.1834, 0.4717, 0.4327], ["N", "4a", 0.2268, 0.6363, 0.1711], ["H", "4a", 0.1423, 0.6688, 0.7544], ["H", "4a", 0.1828, 0.9713, 0.6778]], "relaxed_in": "r²SCAN+rVV10", "starting_structure": "a measured one from the Crystallography Open Database"}, "ground_state": {"method": "r²SCAN+rVV10", "program": "dft", "energy_above_hull_meV_per_atom": 803, "magnetic_order": "none"}, "notes_on_the_results": {"notes": ["Holes, whose edge lies at Γ: 2.79 mₑ along a, 12.1 along b and 180 along c, with a harmonic mean of 6.73. Within the layers the mass runs from 2.79 mₑ along a to 12.1 along b, with a harmonic mean of 4.54. Their density-of-states mass, with all bands and valleys, is 7.32 mₑ. At the edge's own wavevector, the next band lies 0.01 eV lower. Among the states within 0.1 eV of the edge, that vertical distance falls to zero."], "on_the_method": {"known_error": "We have no test on bands as narrow as its electrons' and holes', whose masses depend strongly on the functional, and whose real carriers often hop as small polarons."}}, "run_times": {"this_property": ["r²SCAN+rVV10 single point with band energies, 6 runs (64 atoms, 12 k-points): from 11 s (bands at 1 k-point) to 3.8 min (bands at 320 k-points) on 16 vCPUs (AMD EPYC), summing to 11 min.", "BoltzTraP2, band interpolation and Boltzmann transport (64 atoms, 16 bands, 259 irreducible k-points): 3 s on 4 vCPUs (AMD EPYC).", "Together these used 2.9 vCPU-hours."]}}